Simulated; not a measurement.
{"formula": "Bi2S2BrCl", "space_group": "Pmm2", "property": "relaxed structure and formation energy", "method": {"name": "r²SCAN+rVV10", "program": "dft", "known_error": "On layered crystals in our tests, it missed measured formation enthalpies by 0.08 eV per atom and volumes by 1.9% on average. Its competing phases and elements may have used any of our builds. Put on one zero, their energies agreed within 0.13 meV per atom in nine of ten, but about one magnetic run in fifty ended in another state."}, "notes": ["The values with spin–orbit coupling rest on a further run, with no atom moved. All the others leave it out. In our tests on four compounds of Pb, formation energies lay 0.12 eV per atom below measured enthalpies on average without the coupling, and 0.03 below with it.", "The hull is built from a list of measured and predicted phases of these elements, in the same method. Most of those were relaxed by a learned potential and then loosely by DFT, which in a few left the potential's cell as it was.", "Without spin–orbit coupling, which lowers free atoms of Tl, Pb, Bi and Po, the cohesive energy is too high.", "A label such as Bi1 counts that element's sites, in the structure's order.", "Our list of phases has no other structure of this formula, so none was compared.", "Without spin–orbit coupling, the gap in r²SCAN+rVV10 of a compound of Pb, Bi or Po can be far wider than the real one, as it is in PbTe and Bi₂Te₃.", "With spin–orbit coupling a gap in r²SCAN+rVV10 is usually too narrow, so it needn't be nearer the real one than the gap without."], "caution": "Some of these results are doubtful; see the notes after them.", "structure": {"cell": {"a": 4.106, "b": 5.537, "c": 7.663}, "sites": [["Bi", "1a", 0, 0, 0], ["Bi", "1d", 0.5, 0.5, 0.3125], ["S", "1b", 0, 0.5, 0.0653], ["S", "1c", 0.5, 0, 0.2482], ["Br", "1b", 0, 0.5, 0.579], ["Cl", "1c", 0.5, 0, 0.7574]], "relaxed_in": "r²SCAN+rVV10", "before_relaxation": {"source": "a calculated one, made by putting other elements into a structure from the Materials Project or the Crystallography Open Database and relaxing it with the learned potential PET-OMat", "space_group": "Pmm2", "cell": {"a": 4.131, "b": 5.576, "c": 9.094}, "sites": [["Bi", "1a", 0, 0, 0], ["Bi", "1d", 0.5, 0.5, 0.2705], ["S", "1b", 0, 0.5, 0.0605], ["S", "1c", 0.5, 0, 0.2096], ["Br", "1b", 0, 0.5, 0.4983], ["Cl", "1c", 0.5, 0, 0.7932]]}}, "values": {"formation_energy_eV_per_atom": -0.682, "energy_above_hull_meV_per_atom": 61, "cohesive_energy_eV_per_atom": 3.02, "band_gap_eV": 1.76, "gap_is_direct": false, "least_direct_gap_eV": 1.95, "density_g_per_cm3": 5.69, "volume_Å3_per_atom": 29.04, "magnetic_order": "none", "formation_energy_with_spin_orbit_eV_per_atom": -0.561, "band_gap_with_spin_orbit_eV": 1.08, "least_direct_gap_with_spin_orbit_eV": 1.4, "dimensions_of_bonding": 2, "is_polar": true, "nearest_neighbours_Å": {"Bi–Cl": 2.77, "Bi–S": 2.79, "Bi–Br": 2.9}, "neighbours": {"Bi1": "2 Cl at 2.77 Å and 4 S (2 at 2.80 and 2 at 2.81 Å) [BiCl₂S₄ octahedron, angles 83 to 97°]", "Bi2": "4 S (2 at 2.79 and 2 at 2.81 Å) and 2 Br at 2.90 Å [BiS₄Br₂ octahedron, angles 83 to 97°]", "S1": "4 Bi (2 at 2.79 and 2 at 2.81 Å)", "S2": "4 Bi (2 at 2.80 and 2 at 2.81 Å)", "Br": "2 Bi at 2.90 Å (90° apart)", "Cl": "2 Bi at 2.77 Å (96° apart)"}, "lowest_mixture_of_other_formulas": [{"formula": "BiSBr", "space_group": "Pnma", "share_of_atoms": 0.5, "formation_energy_eV_per_atom": -0.655, "structure_is_from": "the Materials Project"}, {"formula": "BiSCl", "space_group": "Pnma", "share_of_atoms": 0.5, "formation_energy_eV_per_atom": -0.831, "structure_is_from": "the Materials Project"}], "energy_above_that_mixture_meV_per_atom": 61}, "notes_on_the_results": {"notes": ["DFT reaches this structure both by itself and after a learned potential has taken the relaxation's first steps. No distortion of lower symmetry was looked for, except any that an order of spins or orbitals brings, so the crystal may be unstable against one.", "The crystal's relaxation moved far from the starting structure.", "Through its 4 S and 2 Cl, Bi1 shares edges with 6 Bi, and corners with 2 Bi (Bi–S–Bi 160°). Through its 4 S and 2 Br, Bi2 shares edges with 6 Bi, and corners with 2 Bi (Bi–S–Bi 160°).", "The strongest bonds, judged by their lengths, form layers, and the shortest contact between those is Br–Cl at 3.71 Å.", "The formation energy is relative to rhombohedral Bi, orthorhombic S₈, solid Br₂ and Cl₂ molecules.", "No moments survive from a start with parallel spins.", "The band gap is indirect, from a point near k = (0.25, 0, 0.49) to the zone-boundary point k = (0.5, 0.5, 0). The least direct gap lies at the zone-boundary point k = (0.5, 0.5, 0). Here k is in the reciprocal axes of the conventional cell."]}, "run_times": {"relaxation_and_ground_state": ["r²SCAN+rVV10 single point, 3 runs (6 atoms): from 7 s (48 k-points, spin-polarised) to 13 s (36 k-points) on 4 vCPUs (Intel Xeon), summing to 27 s.", "r²SCAN+rVV10 relaxation, 3 runs (6 atoms): from 14 s (36 k-points, 5 steps) to 22 s (48 k-points, 7 steps) on 4 vCPUs (Intel Xeon), summing to 56 s.", "r²SCAN+rVV10 relaxation (6 atoms, 224 k-points, 6 steps): 25 s on 16 vCPUs (Intel Xeon).", "r²SCAN+rVV10 single point with band energies, 4 runs (6 atoms, 48 k-points): from 6 s (bands at 16 k-points) to 14 s (bands at 37 k-points) on 4 vCPUs (Intel Xeon), summing to 46 s.", "r²SCAN+rVV10+SOC single point with band energies (6 atoms, 36 k-points, bands at 14 k-points): 13 s on 4 vCPUs (Intel Xeon).", "r²SCAN+rVV10+SOC single point with band energies (6 atoms, 36 k-points, with a search for the band edges over many further k-points): 8 s on 16 vCPUs (Intel Xeon).", "Together these used 18 vCPU-minutes."]}}